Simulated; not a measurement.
{"formula": "Si", "space_group": "Fd-3m", "property": "the electronic and static permittivities, Born charges and optical vibrations at Γ", "method": {"name": "the dielectric response, starting from the crystal as relaxed in HSE06", "program": "our DFT code", "run_in": "HSE06", "as_run": ["Our DFT code calculated the response to a field and the vibrations at Γ by perturbation theory in HSE06, for the relaxed crystal."], "by_quantity": ["birefringence: HSE06, of the electrons alone, at long wavelengths; in size", "refractive index: HSE06, of the electrons alone, at long wavelengths"], "in_general": "Perturbation theory gives the electronic permittivity and, except in most magnets, the Born charges. Where it can't take the ground state's functional, another stands in. Harmonic vibrations give the ions' part. Against measurements, r²SCAN's electronic permittivity was typically 5% off (HSE06's 2%), at worst 31% high or 66% low, and the top frequency 3%. Across 120 crystals, r²SCAN's static permittivity was typically 4% off below 20, and 21% above. Our DFT code gives the electrons' response and force constants. A repeat uses VASP. Our own scripts take slopes where runs give only forces or Berry phases, impose symmetry and sum rules, find the modes, and apply Gonze and Lee's formulas."}, "notes": ["Our DFT code calculated the response to a field and the vibrations at Γ by perturbation theory in HSE06, for the relaxed crystal.", "The Born charges are zero by symmetry."], "values": {"electronic_permittivity": 11.16, "static_permittivity": 11.2, "refractive_index": 3.341, "birefringence": 0, "lowest_optical_vibration_at_Γ_in_cm⁻¹": 528, "highest_vibration_at_Γ_without_the_longitudinal_shift_in_cm⁻¹": 528, "highest_vibration_at_Γ_with_the_longitudinal_shift_in_cm⁻¹": 528}, "structure": {"origin_choice": 2, "cell": {"a": 5.441}, "sites": [["Si", "8a", 0.125, 0.125, 0.125]], "relaxed_in": "HSE06", "starting_structure": "a measured one from the Crystallography Open Database"}, "notes_on_the_results": {"notes": ["Electronic permittivity ε∞, with the ions held: 11.16. Well below the gap and above the vibrations, the mean gives a refractive index of 3.341.", "No vibration is polar, so the static permittivity is the same.", "Optical vibrations at Γ in cm⁻¹: 528 (×3)."]}, "run_times": {"this_calculation": ["Our DFT code, HSE06 DFPT Γ-point phonons with their ground state (2 atoms, 7×7×7 k-mesh): 15 s on 16 vCPUs (Intel Xeon).", "Our DFT code, HSE06 single point (2 atoms, 5×5×5 k-mesh): 3 s on 16 vCPUs (Intel Xeon).", "Our DFT code, HSE06 DFPT permittivity and Born charges with their ground state (2 atoms, 5×5×5 k-mesh, 6×6×6 k-mesh for the field's response in a reduced basis, 3×3×3 k-mesh for the exact exchange in that response): 18 s on 16 vCPUs (Intel Xeon).", "Together these used 9.6 vCPU-minutes."]}}